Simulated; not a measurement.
{"formula": "Sr4(CN2)N2", "space_group": "Pnma", "property": "orbital make-up of the electronic states", "method": {"name": "r²SCAN, with Löwdin's projections of the states", "program": "our DFT code", "known_error": "In our tests on 61 crystals, our DFT code and VASP agreed within 0.05 eV on a centre and 1 point on a share nine times in ten, but another choice of orbitals often changes a share by 10 to 60% of itself, and typically moves a centre by 0.1 eV, or by 0.3 for an early metal's d and 0.7 for a metal's p."}, "notes": ["Our DFT code projects the states on free atoms' orbitals, made orthogonal by Löwdin's method, and our own script averages over energy, so counts and shares are approximate.", "A shell's centre is the mean energy of the middle 80% of its filled states, over all its element's atoms, and its marks are the means around their 10% and 90% points. Its count includes its share of the bonds, so a formally empty shell has one too.", "What a shell has below the lowest energy that is counted, as in the 2s bands of N, O and F, is left out, so its count can be short.", "Energies are from the valence-band top, and states are counted down to −12 eV. A shell may have gaps between its marks, so its centre is a mean and needn't be a level. Weight in a distant band can pull a mark far out, and the centre too.", "The shares of the highest filled and the lowest empty state are means over any states that are degenerate with them. Those within 0.3 eV can differ, since a flatter band nearby can outweigh that state.", "The empty d shell of Sr is projected on for the shares, and not for the counts.", "The d shell of Sr is wide enough to take in part of the neighbours' states, so its weight in the filled states can be too high.", "The remaining notes are on the crystal's structure and ground state.", "The gap in r²SCAN is typically 20 to 30% too narrow, by our tests."], "caution": "Some of these results are doubtful; see the notes after them.", "values": {"filled_shells": {"C 2p": {"electrons_per_atom": 2.0, "centre_eV": -6.79, "lower_mark_eV": -7.0, "upper_mark_eV": -6.4}, "N 2p": {"electrons_per_atom": 4.5, "centre_eV": -2.28, "lower_mark_eV": -6.9, "upper_mark_eV": -0.2}}, "shares_within_0.3_eV_of_the_valence_band_top_percent": {"N 2p": 77, "Sr 4d": 18, "the rest": 5}, "shares_within_0.3_eV_of_the_conduction_band_bottom_percent": {"Sr 4d": 16, "N 2p": 6, "C 2p": 1, "the rest": 77}, "shares_of_the_highest_filled_state_percent": {"N 2p": 78, "Sr 4d": 16, "the rest": 6}, "shares_of_the_lowest_empty_state_percent": {"Sr 4d": 11, "N 2p": 2, "the rest": 86}}, "structure": {"cell": {"a": 12.27, "b": 3.815, "c": 14.417}, "sites": [["Sr", "4c", 0.0946, 0.25, 0.185], ["Sr", "4c", 0.1591, 0.25, 0.7607], ["Sr", "4c", 0.3752, 0.25, 0.4674], ["Sr", "4c", 0.3866, 0.25, 0.9028], ["C", "4c", 0.3515, 0.25, 0.097], ["N", "4c", 0.013, 0.25, 0.8795], ["N", "4c", 0.2204, 0.25, 0.3302], ["N", "4c", 0.2598, 0.25, 0.0622], ["N", "4c", 0.4448, 0.25, 0.1298]], "relaxed_in": "r²SCAN", "starting_structure": "a measured one from the Crystallography Open Database"}, "ground_state": {"method": "r²SCAN", "program": "our DFT code", "energy_above_hull_meV_per_atom": 0, "magnetic_order": "none"}, "notes_on_the_results": {"notes": ["The rest of the states lies in shells that aren't named, such as most elements' outer s, or in no orbital, as between the atoms. At the conduction-band bottom it is so large that the named shells are a poor description. Most metals' empty p shells aren't projected on, so their neighbours' counts and shares take in part of that weight."]}, "run_times": {"this_property": ["Our DFT code, r²SCAN single point with density of states, 2 runs (36 atoms, 63 k-points, 300-point k-mesh for the density of states): 71 s to 2.2 min each on 16 vCPUs.", "Of these, the runs added for the analysis of the shells (methods run: r²SCAN) used 19 vCPU-minutes.", "Of these, the runs added for the analysis of the band edges (methods run: r²SCAN) used 36 vCPU-minutes.", "A calculation may also rest on runs that weren't added for it."]}}